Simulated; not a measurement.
{"formula": "Sc5Al4", "space_group": "P6_3/mcm", "property": "relaxed structure and formation energy", "method": {"name": "r²SCAN", "program": "dft", "known_error": "On alloys and other crystals with few anions or none in our tests, it missed measured formation enthalpies by 0.05 eV per atom and volumes by 1.5% on average. Its competing phases and elements may have used any of our builds. Put on one zero, their energies agreed within 0.13 meV per atom in nine of ten, but about one magnetic run in fifty ended in another state."}, "notes": ["A learned potential took the relaxation's first steps, and DFT finished it. No distortion of lower symmetry was looked for, except any that an order of spins or orbitals brings, so the crystal may be unstable against one.", "The hull is built from a list of measured and predicted phases of these elements, in the same method. Most of those were relaxed by a learned potential and then loosely by DFT, which in a few left the potential's cell as it was.", "In our tests the cohesive energies of 22 transition metals missed by 0.4 eV per atom on average, and a compound carries its elements' errors in proportion.", "The states at the Fermi level are averaged over about 0.1 eV.", "A label such as Sc1 counts that element's sites, in the structure's order.", "The formation energy is relative to hcp Sc (ferromagnetic in r²SCAN, unlike the real metal; the moments lower that metal by about 40 meV per Sc atom) and fcc Al.", "Our list of phases has no other structure of this formula, so none was compared."], "caution": "Some of these results are doubtful; see the notes after them.", "structure": {"cell": {"a": 8.426, "c": 5.979}, "sites": [["Sc", "4d", "1/3", "2/3", 0], ["Sc", "6g", 0.2921, 0, 0.25], ["Al", "2b", 0, 0, 0], ["Al", "6g", 0.6336, 0, 0.25]], "relaxed_in": "r²SCAN", "before_relaxation": {"source": "a calculated one from the Alexandria database", "space_group": "P6_3/mcm", "cell": {"a": 8.427, "c": 5.991}, "sites": [["Sc", "4d", "1/3", "2/3", 0], ["Sc", "6g", 0.2931, 0, 0.25], ["Al", "2b", 0, 0, 0], ["Al", "6g", 0.6342, 0, 0.25]]}}, "values": {"formation_energy_eV_per_atom": -0.395, "energy_above_hull_meV_per_atom": 50, "cohesive_energy_eV_per_atom": 4.23, "band_gap_eV": 0.0, "states_at_fermi_level_per_eV_per_atom": 0.84, "unenhanced_sommerfeld_coefficient_mJ_per_K2_per_mol_of_atoms": 1.97, "density_g_per_cm3": 3.01, "volume_Å3_per_atom": 20.43, "magnetic_order": "ferromagnetic", "kind_of_order_is_decided_in_this_method": false, "net_moment_μB_per_formula_unit": 0.65, "dimensions_of_bonding": 3, "is_polar": false, "nearest_neighbours_Å": {"Sc–Al": 2.83, "Sc–Sc": 2.99}, "neighbours": {"Sc1": "8 Sc (2 at 2.99 and 6 at 3.35 Å) and 6 Al at 3.07 Å", "Sc2": "7 Al (2 at 2.83, 3 at 2.88 and 2 at 3.05 Å) and 4 Sc at 3.35 Å", "Al1": "6 Sc at 2.88 Å and 2 Al at 2.99 Å", "Al2": "9 Sc at 2.83 to 3.07 Å"}, "lowest_mixture_of_other_formulas": [{"formula": "ScAl", "space_group": "Pbam", "share_of_atoms": 0.667, "formation_energy_eV_per_atom": -0.479, "structure_is_from": "OQMD"}, {"formula": "Sc2Al", "space_group": "P6_3/mmc", "share_of_atoms": 0.333, "formation_energy_eV_per_atom": -0.376, "structure_is_from": "the Materials Project"}], "energy_above_that_mixture_meV_per_atom": 50}, "notes_on_the_results": {"notes": ["The relaxed crystal is itself among the listed phases, one from Alexandria.", "The magnetic order is undecided, since the lowest states are too close to rank with confidence. DFT often gives a metal weak moments that the real one lacks, so this one's may not be real."]}, "run_times": {"relaxation_and_ground_state": ["The learned potential PET-MAD, first guess at the structure, which DFT may not use (18 atoms): 12 s on 4 vCPUs (Intel Xeon).", "r²SCAN single point, 2 runs (18 atoms): 10 s (175 k-points, light settings) and 27 s (36 k-points, spin-polarised) on 4 vCPUs (AMD EPYC).", "r²SCAN single point, 9 runs: from 9 s (18 atoms, 175 k-points, spin-polarised, light settings) to 61 s (36 atoms, 100 k-points, spin-polarised, light settings) on 16 vCPUs (AMD EPYC), summing to 3.0 min.", "r²SCAN relaxation (18 atoms, 175 k-points, spin-polarised, 5 steps): 28 s on 16 vCPUs (AMD EPYC).", "r²SCAN single point with band energies (18 atoms, 324 k-points, bands at 78 k-points, spin-polarised): 35 s on 16 vCPUs (AMD EPYC).", "Together these used 69 vCPU-minutes."]}}